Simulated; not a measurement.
{"material": "amorphous Hf₄₂Ti₂₄Si₁₉Al₁₅ oxide", "family": "amorphous high-κ oxides", "design": {"base": "Hf", "second": "Si", "second_percent": 19, "third": "Ti", "third_percent": 24, "fourth": "Al", "fourth_percent": 15, "nitrogen": 0}, "nominal_atomic_percent": {"Al": 5.13, "Hf": 14.36, "O": 65.81, "Si": 6.5, "Ti": 8.21}, "method": "One cell of this glass, which learned potentials quenched from the melt and DFT then relaxed. One cell's values scatter about the glass's. Springs kept the hot anions from pairing. So fast a quench leaves more disorder than a real glass has, and the composition may really crystallise or unmix. VASP then calculated the cells in r²SCAN+rVV10 at one k-point, without spin. A learned potential proposes how the ions follow a strain or a field, and directions in which it slides are pinned. That can leave one cell's modulus a fifth too high. The moduli are Voigt's averages, an upper bound. Neighbours are counted within 1.32 times the cation's usual distance to its three nearest anions, and their means are over the cations. The mean bond length averages each kind of bond's median. The formation energy is from the elements' crystals and molecules, with no correction. The electrons' responses are plain r²SCAN's. The spectrum is of independent electrons on a finer mesh, with the empty bands raised by HSE06's shift. Tauc's line is fitted where α is 30,000 to 200,000 per cm, and no gap is given where it ends well below the cells' lowest transitions. The index is at 633 nm, from ε∞ in a finite field, with that spectrum's dispersion.", "check_against_measurements": {"summary": "Against measurements on dense films and bulk glasses of oxides and oxynitrides, this method's mean error, and its root-mean-square error in a change, were: density 1% low and 5% (45 cases); Young's modulus 18% low and 21% (29 cases); index 1% high and 3% (34 cases); dielectric constant κ 3% low and 37% (76 cases); Tauc gap 13% low and 23% (31 cases, and 1 with no value). Over amorphous materials of all sorts, they were 1% high and 2% for 50 bond lengths, and 1% high and 13% for 53 coordination numbers. No formation energy or thermal conductivity was compared.", "properties": {"density": {"bar": "met", "least_change_taken_as_resolved": "12%"}, "Young's modulus": {"bar": "missed, with an error in a change of 21% (23% among films), against a bar of 11% and 64% for predicting no change", "least_change_taken_as_resolved": "26%"}, "refractive index": {"bar": "missed, with an error in a change of 4.1% among films, against a bar of 3.5% and 19% for predicting no change", "least_change_taken_as_resolved": "7%"}, "dielectric constant κ": {"bar": "missed, with an error in a change of 37% (45% among films), against a bar of 15% and 90% for predicting no change", "least_change_taken_as_resolved": "57%"}, "Tauc gap": {"bar": "missed, with an error in a change of 23%, against a bar of 9% and 39% for predicting no change", "least_change_taken_as_resolved": "26%"}, "mean bond length": {"bar": "missed, with an error in a change of 2.7% among films, against a bar of 2% and 22% for predicting no change", "least_change_taken_as_resolved": "4%"}, "mean coordination number": {"bar": "missed, with an error in a change of 13% (15% among films), against a bar of 10% and 69% for predicting no change", "least_change_taken_as_resolved": "17%"}}}, "atoms_in_the_cell": {"Al": 4, "Hf": 15, "O": 66, "Si": 7, "Ti": 8}, "density_g_per_cm3": 5.963, "mean_coordination": 5.412, "mean_bond_length_angstrom": 1.958, "formation_energy_ev_per_atom": -3.391, "static_dielectric_constant": 17.298, "refractive_index": 1.97, "tauc_gap_ev": 4.461, "electronic_dielectric_constant": 3.76, "hse06_gap_between_levels_at_gamma_ev": 4.462, "failures": ["It gave no elastic constants. They came out unstable, which this method's noise can cause."], "structure_from_the_learned_potential": {"cubic_cell_side_angstrom": 10.743, "positions_angstrom": {"Al": [[10.424, 9.154, 8.776], [5.204, 10.385, 10.658], [4.506, 1.823, 8.799], [9.812, 3.085, 9.435]], "Hf": [[6.39, 4.421, 7.834], [3.122, 3.72, 6.461], [4.682, 7.082, 7.768], [0.187, 1.668, 4.698], [10.729, 3.502, 1.882], [4.274, 6.305, 4.515], [6.196, 1.455, 5.613], [4.689, 5.618, 0.492], [6.806, 10.119, 7.908], [1.149, 6.799, 6.789], [2.006, 4.131, 9.498], [7.324, 3.002, 10.639], [8.763, 8.97, 3.772], [8.055, 6.077, 1.298], [0.173, 6.692, 2.916]], "O": [[6.432, 3.27, 6.325], [0.752, 8.823, 6.384], [6.862, 10.462, 9.992], [10.715, 4.751, 9.552], [6.439, 10.011, 5.851], [6.702, 8.885, 3.425], [0.584, 2.526, 8.662], [8.873, 1.503, 9.811], [8.556, 6.52, 10.244], [1.864, 1.976, 6.342], [7.912, 1.035, 6.854], [4.069, 9.659, 9.566], [10.197, 3.301, 5.521], [2.77, 7.39, 7.745], [1.225, 2.866, 3.468], [2.738, 1.074, 8.606], [10.565, 7.413, 8.436], [1.54, 0.219, 4.131], [5.251, 5.7, 9.234], [9.547, 9.561, 10.275], [8.447, 5.084, 4.926], [8.315, 7.683, 5.201], [6.049, 8.417, 8.247], [4.551, 5.303, 6.578], [9.011, 9.672, 7.63], [0.275, 5.83, 4.84], [3.464, 2.204, 2.607], [3.619, 3.838, 0.303], [7.15, 6.114, 7.008], [4.166, 5.316, 2.566], [6.231, 7.067, 1.456], [4.205, 2.204, 5.419], [2.333, 7.342, 4.948], [0.821, 10.522, 8.569], [9.614, 5.161, 2.311], [4.899, 7.799, 5.85], [6.03, 2.863, 9.16], [5.361, 9.666, 1.413], [6.239, 6.085, 4.393], [3.792, 7.424, 0.57], [8.3, 4.078, 8.825], [9.27, 3.481, 0.423], [6.611, 4.626, 0.819], [4.613, 1.335, 10.583], [9.398, 10.628, 4.935], [5.379, 0.793, 7.646], [9.986, 5.519, 7.015], [3.382, 9.941, 5.341], [7.377, 1.642, 1.346], [4.422, 8.048, 3.31], [5.002, 0.334, 3.95], [2.31, 0.34, 0.637], [1.404, 5.01, 2.239], [1.354, 2.89, 0.462], [9.666, 2.003, 2.908], [8.643, 10.492, 2.175], [9.015, 7.55, 2.344], [3.646, 3.35, 8.372], [7.365, 1.556, 4.012], [2.249, 5.934, 10.184], [1.59, 8.584, 10.02], [2.942, 4.649, 4.639], [1.266, 7.448, 1.501], [10.585, 0.954, 6.739], [1.8, 4.872, 7.442], [0.099, 8.553, 3.793]], "Si": [[2.202, 7.386, 0.203], [7.48, 6.304, 5.406], [5.651, 8.37, 2.262], [9.905, 4.85, 5.54], [9.208, 0.139, 6.547], [8.2, 1.263, 2.708], [1.215, 1.263, 7.78]], "Ti": [[2.802, 4.077, 2.918], [3.092, 1.973, 0.856], [9.529, 5.881, 8.826], [2.405, 10.236, 9.761], [3.366, 0.896, 4.415], [5.141, 9.301, 4.792], [8.485, 0.042, 0.13], [1.609, 9.066, 4.886]]}}, "structure_relaxed_by_dft": {"cubic_cell_side_angstrom": 10.718, "positions_angstrom": {"Al": [[10.442, 9.143, 8.729], [5.233, 10.369, 10.626], [4.515, 1.845, 8.805], [9.757, 3.142, 9.468]], "Hf": [[6.351, 4.389, 7.851], [3.15, 3.698, 6.404], [4.701, 7.065, 7.713], [0.172, 1.636, 4.679], [10.69, 3.488, 1.896], [4.242, 6.276, 4.478], [6.119, 1.449, 5.598], [4.657, 5.602, 0.466], [6.781, 10.108, 7.879], [1.162, 6.761, 6.778], [2.024, 4.089, 9.435], [7.274, 2.964, 10.658], [8.744, 8.93, 3.778], [8.033, 5.997, 1.332], [0.171, 6.677, 2.919]], "O": [[6.256, 3.273, 6.303], [0.781, 8.814, 6.383], [6.885, 10.464, 9.953], [10.714, 4.783, 9.595], [6.427, 9.996, 5.824], [6.693, 8.827, 3.405], [0.516, 2.575, 8.675], [8.887, 1.534, 9.876], [8.541, 6.5, 10.263], [1.899, 1.978, 6.451], [7.857, 1.065, 6.846], [4.079, 9.704, 9.504], [10.205, 3.294, 5.479], [2.778, 7.356, 7.736], [1.238, 2.821, 3.446], [2.677, 1.268, 8.847], [10.556, 7.404, 8.402], [1.535, 0.216, 4.11], [5.235, 5.671, 9.185], [9.581, 9.554, 10.245], [8.393, 5.039, 4.971], [8.285, 7.649, 5.209], [6.053, 8.401, 8.244], [4.475, 5.339, 6.483], [8.996, 9.687, 7.628], [0.252, 5.838, 4.858], [3.48, 2.189, 2.535], [3.617, 3.784, 0.22], [7.015, 6.105, 6.969], [4.131, 5.289, 2.514], [6.221, 7.018, 1.429], [4.124, 2.155, 5.284], [2.324, 7.306, 4.928], [0.88, 10.514, 8.527], [9.587, 5.13, 2.394], [4.892, 7.785, 5.804], [6.073, 2.795, 9.122], [5.389, 9.629, 1.39], [6.216, 6.069, 4.319], [3.805, 7.444, 0.542], [8.272, 4.092, 8.817], [9.182, 3.564, 0.474], [6.548, 4.595, 0.826], [4.669, 1.341, 10.591], [9.373, 10.623, 4.932], [5.312, 0.791, 7.607], [9.96, 5.47, 7.045], [3.399, 9.901, 5.218], [7.326, 1.63, 1.395], [4.402, 8.017, 3.264], [5.048, 0.311, 3.864], [2.36, 0.253, 0.713], [1.382, 4.989, 2.238], [1.331, 2.864, 0.478], [9.64, 1.98, 2.903], [8.614, 10.453, 2.191], [8.988, 7.511, 2.348], [3.771, 3.398, 8.283], [7.356, 1.566, 4.049], [2.306, 5.887, 10.183], [1.584, 8.558, 9.975], [2.915, 4.622, 4.589], [1.276, 7.421, 1.493], [10.545, 1.0, 6.745], [1.805, 4.828, 7.415], [0.093, 8.533, 3.796]], "Si": [[2.21, 7.364, 0.191], [7.42, 6.278, 5.383], [5.643, 8.319, 2.227], [9.869, 4.834, 5.554], [9.171, 0.185, 6.545], [8.166, 1.247, 2.736], [1.184, 1.324, 7.823]], "Ti": [[2.784, 4.039, 2.88], [3.072, 1.936, 0.787], [9.52, 5.893, 8.847], [2.412, 10.215, 9.772], [3.388, 0.876, 4.215], [5.153, 9.256, 4.74], [8.501, 0.028, 0.15], [1.618, 9.045, 4.872]]}}, "run_times": ["melt and quench on the learned potential PET-MAD-S 1.6 (with VASP's single points, to correct its pressure), 6 runs (97 to 100 atoms): 4,872 to 9,460 s each on 4 vCPUs (AMD EPYC).", "r²SCAN+rVV10 relaxation in VASP, 6 runs (97 to 100 atoms): 485 to 1,251 s each on 16 vCPUs (AMD EPYC).", "r²SCAN response to a field in VASP, 4 runs (97 to 100 atoms): 781 to 2,022 s each on 16 vCPUs (AMD EPYC, Intel Xeon).", "r²SCAN+rVV10 force constants in VASP, 4 runs (97 to 100 atoms): 426 to 849 s each on 16 vCPUs (AMD EPYC, Intel Xeon).", "r²SCAN+rVV10 elastic constants in VASP, 5 runs (97 to 100 atoms): 1,238 to 1,888 s each on 16 vCPUs (AMD EPYC, Intel Xeon).", "HSE06 levels in VASP, 4 runs (97 to 100 atoms): 225 to 283 s each on 16 vCPUs (AMD EPYC).", "r²SCAN optical spectrum in VASP, 4 runs (97 to 100 atoms): 428 to 1,143 s each on 16 vCPUs (AMD EPYC, Intel Xeon).", "r²SCAN+rVV10 elastic constants in VASP, with no result: 3,139 s on 16 vCPUs (AMD EPYC)."]}